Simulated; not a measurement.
{"material": "amorphous Si₈₅P₁₅ oxide", "nominal_atomic_percent": {"O": 67.48, "P": 4.88, "Si": 27.64}, "how_its_cells_were_made": "The learned potential PET-MAD-S 1.6 cooled 6 melts of about 100 atoms (starting temperature 4200 to 4500 K) at 92 to 99 K/ps, with its pressure corrected to DFT's, to 45% of their starting temperature, and then to 300 K in a few ps. VASP, in r²SCAN+rVV10 without spin, then relaxed each glass's atoms and volume at 0 K. Springs kept the hot anions from pairing. So fast a quench leaves more disorder than a real glass has, and the composition may really crystallise or unmix.", "cell": "Number 1 of 6. One cell's values scatter about the glass's.", "atoms_in_the_cell": {"O": 66, "P": 4, "Si": 28}, "structure": {"method": "A learned potential's quench, last relaxed in r²SCAN+rVV10 by our DFT code.", "cubic_cell_side_angstrom": 11.183, "positions_angstrom": {"O": [[5.96, 10.57, 4.76], [7.9, 10.39, 10.63], [3.85, 6.9, 2.11], [5.57, 8.49, 3.13], [8.15, 1.59, 2.4], [0.97, 7.11, 4.26], [3.47, 10.82, 2.1], [3.21, 3.79, 7.34], [5.95, 1.27, 6.7], [3.77, 7.58, 9.79], [7.41, 6.8, 9.85], [5.89, 6.92, 7.71], [1.58, 9.06, 2.77], [7.01, 4.7, 8.43], [8.09, 5.45, 0.85], [6.9, 3.73, 10.98], [2.49, 5.86, 0.04], [3.82, 6.33, 6.56], [5.03, 3.07, 9.45], [1.79, 0.24, 4.09], [0.86, 0.11, 8.97], [8.13, 8.08, 0.73], [9.27, 11.11, 4.18], [10.73, 0.14, 6.25], [5.73, 0.56, 9.95], [6.3, 6.37, 2.08], [0.05, 3.87, 3.24], [4.87, 4.87, 0.78], [6.03, 5.79, 5.39], [9.96, 6.76, 10.56], [6.49, 2.01, 4.29], [10.3, 9.34, 11.08], [10.59, 0.89, 1.99], [10.64, 2.75, 5.61], [10.26, 5.34, 5.11], [4.09, 1.18, 4.89], [1.12, 7.82, 10.03], [10.37, 1.9, 8.2], [10.09, 8.58, 8.64], [8.51, 1.49, 6.48], [1.41, 2.6, 8.83], [7.42, 10.88, 8.14], [0.01, 9.34, 4.59], [2.01, 1.66, 6.38], [1.5, 5.34, 6.1], [10.49, 7.96, 2.52], [9.17, 9.16, 6.19], [3.55, 9.52, 4.4], [3.57, 9.94, 10.82], [8.68, 3.53, 4.05], [1.36, 2.53, 1.45], [6.65, 3.78, 2.39], [3.64, 1.37, 11.13], [3.61, 1.29, 8.44], [1.44, 0.06, 0.59], [5.27, 8.2, 5.77], [10.97, 7.3, 6.62], [11.01, 1.79, 10.61], [2.53, 4.68, 2.31], [2.2, 5.88, 8.59], [7.43, 2.25, 8.76], [8.49, 6.84, 7.43], [5.32, 8.29, 0.69], [2.26, 2.8, 4.0], [8.7, 10.27, 1.87], [5.79, 9.23, 9.5]], "P": [[0.36, 8.33, 3.45], [5.32, 6.71, 6.27], [5.3, 7.47, 2.01], [0.35, 1.46, 9.16]], "Si": [[5.65, 0.97, 5.14], [6.57, 4.76, 1.1], [7.48, 2.77, 3.28], [10.18, 3.85, 4.48], [10.03, 10.22, 5.3], [7.26, 6.29, 8.35], [8.43, 6.71, 11.13], [2.7, 5.32, 7.17], [10.11, 1.59, 6.6], [9.63, 7.97, 7.22], [0.47, 1.31, 0.87], [3.05, 11.16, 0.55], [5.11, 9.22, 4.53], [6.61, 3.48, 9.44], [2.36, 6.79, 9.91], [4.6, 8.76, 10.47], [8.79, 9.51, 0.48], [6.74, 10.54, 9.56], [4.5, 1.58, 9.76], [2.58, 10.23, 3.33], [0.32, 6.27, 5.52], [2.52, 1.48, 4.86], [7.33, 1.21, 7.54], [10.72, 8.13, 10.08], [1.53, 3.48, 2.74], [9.18, 0.39, 2.63], [3.46, 5.48, 1.27], [2.61, 2.33, 7.72]]}}, "density": {"method": "The volume that VASP's r²SCAN+rVV10 gave after the learned potential's quench.", "known_error": "It was 4% from the measured density (root mean square) in 45 oxide glasses and dense films.", "g_per_cm3": 2.33}, "thermal_conductivity": {"method": "Calculated by the harmonic theory of Allen and Feldman, in r²SCAN+rVV10 without spin, by our plane-wave PAW DFT code. That relaxed the cell's atoms again at its volume, to 0.003 eV/Å, and found its force constants by perturbation theory, at 500 eV and Γ. They were interpolated to 4×4×4 wavevectors, with the long-ranged forces of the Born charges. A mode's diffusivity sums its couplings to the others by the heat flux, and we gave that sum's delta function a Gaussian's standard deviation of 1.6 meV, which is four spacings of the lower half of the modes. The modes have Bose–Einstein statistics, and the structure is frozen at every temperature. Anharmonicity, the long free paths of sound waves, any electrons' heat and a film's interfaces are left out.", "known_error": "It usually reads low, and it failed its check on films. For about 55 bulk oxide glasses at room temperature, it gave a median 0.8 of the measured value, and 0.65 to 1.1 for eight in ten. About a quarter of those were measured as diffusivities, which we multiplied by our own heat capacities. For 19 oxide and nitride films the median was 0.8 too, but that range was 0.5 to 1.6, and it predicted the changes between one laboratory's films no better than assuming none. In–Zn and In–Ga–Zn oxides read 0.45 to 0.75, and no oxide of Hf or Zr could be checked. Other temperatures are nearly unchecked, and the cold values can be much lower still, as Si₃N₄'s was at 100 K.", "at_300_k_w_per_m_k": 0.994, "along_x_y_and_z_at_300_k_w_per_m_k": [0.942, 1.0, 1.04], "by_temperature_w_per_m_k": {"100 K": 0.492, "150 K": 0.687, "200 K": 0.822, "250 K": 0.92, "300 K": 0.994, "400 K": 1.09, "500 K": 1.16, "600 K": 1.2}}, "dielectric_response": {"method": "Perturbation theory in r²SCAN+rVV10 by our DFT code, on a shifted 2×2×2 mesh, with the ions' part from the harmonic modes at Γ. One soft mode can dominate that part in a cell.", "known_error": "These weren't themselves checked against measurements. In 356 oxide cells both constants were a median 2% above those of a method in VASP, whose static constant erred by about 25% against measured oxides. That one was 1.6 to 1.8 times too high for five of nine films with much La or Zr, and only 0.4 to 0.6 of the four highest measured constants, those of Nb₂O₅, SrTa₂O₆, LaLuO₃ and a bismuth borate.", "electronic_dielectric_constant": 2.21, "static_dielectric_constant": 4.11, "mean_born_charges_e": {"O": -1.61, "P": 3.4, "Si": 3.3}}, "run_times": ["r²SCAN+rVV10 relaxation, perturbation theory with a field and Allen–Feldman sums in our DFT code (98 atoms): 385 s on 16 vCPUs (AMD EPYC)."]}